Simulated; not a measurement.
{"formula": "Tl3SeI", "space_group": "P6_3/mmc", "property": "effective masses", "method": {"name": "r²SCAN+rVV10 without spin–orbit coupling or phonons, as the bare bands' conductivity masses, averaged over each edge's carriers at 300 K", "program": "The DFT code and BoltzTraP2 26.3.1", "known_error": "Without spin–orbit coupling, masses in compounds of Tl, Pb, Bi, Po or At can be far off, and in our tests on two lead chalcogenides were about four times the measured ones or more."}, "notes": ["A carrier's mass is the harmonic mean over directions.", "The distance to the next band is the least at one k-point, among the states within 0.1 eV of the edge.", "Spin–orbit coupling on its heavy atoms can change the masses markedly.", "The remaining notes are on the crystal's structure and ground state.", "Without spin–orbit coupling, the gap in r²SCAN+rVV10 of a halide of Tl or Pb is typically about 10% too narrow.", "With spin–orbit coupling a gap in r²SCAN+rVV10 is usually too narrow, so it needn't be nearer the real one than the gap without."], "structure": {"cell": {"a": 7.429, "c": 7.562}, "sites": [["Tl", "6h", 0.8219, 0.6438, 0.25], ["Se", "2a", 0, 0, 0], ["I", "2c", "1/3", "2/3", 0.25]], "relaxed_in": "r²SCAN+rVV10", "starting_structure": "a calculated one, made by putting other elements into a structure from the Materials Project or the Crystallography Open Database and relaxing it with the learned potential PET-OMat"}, "values": {"electron_mass_mₑ": 0.23, "electron_masses_by_direction_mₑ": {"in the ab plane": 0.2, "along c": 0.3}, "electron_density_of_states_mass_mₑ": 0.47, "effective_density_of_conduction_states_at_300_K_per_cm3": 8e+18, "conduction_bottom_at": "M", "distance_to_the_next_conduction_band_eV": 0.92, "hole_mass_mₑ": 0.54, "hole_masses_by_direction_mₑ": {"in the ab plane": 0.5, "along c": 0.66}, "hole_density_of_states_mass_mₑ": 1.5, "effective_density_of_valence_states_at_300_K_per_cm3": 4.4e+19, "valence_top_at": "M", "distance_to_the_next_valence_band_eV": 0.43}, "ground_state": {"method": "r²SCAN+rVV10", "program": "dft", "energy_above_hull_meV_per_atom": 38, "magnetic_order": "none"}, "run_times": {"this_property": ["r²SCAN+rVV10 single point with band energies (10 atoms, 3×3×3 k-mesh, bands at 28 k-points): 30 s on 4 vCPUs (Intel Xeon).", "r²SCAN+rVV10 single point with band energies, 5 runs (10 atoms, 3×3×3 k-mesh): from 8 s (bands at 56 k-points) to 37 s (bands at 320 k-points) on 16 vCPUs (Intel Xeon), summing to 2.1 min.", "BoltzTraP2, band interpolation and Boltzmann transport (10 atoms, 3 bands, 304 irreducible k-points): 9 s on 4 vCPUs (AMD EPYC).", "Together these used 36 vCPU-minutes."]}}